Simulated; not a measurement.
{"formula": "CaY2CuAu2In3", "space_group": "Amm2", "property": "optical response and colour of a metal", "method": {"name": "r²SCAN", "program": "dft", "known_error": "In our tests on 21 metals, its reflectance near 633 nm missed the measured one by 4 percentage points in the median, but by 19 to 28 in copper, TiN and AuAl₂, and in an earlier test by 38 in VN."}, "notes": ["The spectrum is that of independent particles, without local fields or spin–orbit coupling. The free electrons' damping isn't calculated, but taken as 0.1 eV. The transitions between bands are smeared by 0.1 eV, and their lifetimes, which would smooth peaks and dips, are left out.", "A reflectance is a flat surface's at normal incidence, and the colour is that of its mirror reflection in daylight. They and ε are means over polarisations. The film is free-standing and has that mean ε, and the sunlight is AM1.5G. The sphere is far smaller than the wavelength, and a value for a range is a mean over photon energy. The dip is the lowest clear local minimum from 390 to 750 nm, and its place is only rough.", "r²SCAN puts the filled d bands of Au too high, so any transitions from them begin too low, in a true metal by some tenths of an eV.", "The lowest plasmon is taken as the first energy at which ε₁ rises through zero with an ε₂ under 2, or under 5 if that zero is sharp. The strongest peak of energy loss can lie far higher. Over 8 eV ε₁ often grazes zero, so the plasmon can be many eV wide, and another zero could have counted. Its energy hasn't been tested against measurement."], "values": {"unscreened_plasma_energy_of_free_electrons_eV": 4.09, "least_unscreened_plasma_energy_over_polarisations_eV": 2.97, "polarisation_of_plasmon_and_onset": "along a", "lowest_plasmon_eV": 12.47, "interband_onset_eV": null, "reflectance_percent": {"450 nm": 48, "550 nm": 57, "633 nm": 64, "650 nm": 64}, "permittivity_at_633_nm": {"ε1": -7.0, "ε2": 21}, "dip_in_reflectance": {"wavelength_nm": 490, "reflectance_percent": 47}, "interband_ε2": {"0.5 eV": 26, "0.75 eV": 27, "1 eV": 45, "1.25 eV": 44, "1.5 eV": 27, "2 eV": 19, "3 eV": 13, "5 eV": 5.2}, "plasmonic_quality_−ε1/ε2_at_633_nm": 0.34, "colour_CIELAB": {"L*": 80, "a*": 5, "b*": 9, "C*": 10}, "sunlight_absorbed_by_an_opaque_piece_percent": 39, "daylight_through_a_10_nm_film_percent": 29, "width_of_hyperbolic_range_eV": 0.0, "absorption_of_a_small_sphere_in_water_um2_per_um3": {"400 to 700 nm": 19, "700 to 1350 nm": 4.1}, "mean_interband_ε2_from_800_to_2500_nm": 35}, "structure": {"cell": {"a": 3.859, "b": 13.384, "c": 7.759}, "sites": [["Ca", "2a", 0, 0, 0], ["Y", "4d", 0, 0.2038, 0.3882], ["Cu", "2a", 0, 0, 0.5868], ["Au", "4e", 0.5, 0.1695, 0.0942], ["In", "2b", 0.5, 0, 0.3429], ["In", "4e", 0.5, 0.1222, 0.717]], "relaxed_in": "r²SCAN", "starting_structure": "a calculated one from the Open Quantum Materials Database"}, "ground_state": {"method": "r²SCAN", "program": "dft", "energy_above_hull_meV_per_atom": 0, "magnetic_order": "none"}, "notes_on_the_results": {"notes": ["The free electrons' plasma energy is 4.09 eV (5.6 along a, 3.1 along b and 3.0 along c). The plasmon is given for light polarised along a, where the crystal conducts best. That polarisation's ε₁ first rises through zero at 2.83 eV, but with an ε₂ of 9.4 that is too damped to count as a plasmon. The lowest zero that is sharp, or has little loss, is the plasmon at 12.47 eV.", "Up to 8 eV, the mean ε₂ of the transitions between bands has a local peak of 47 at 1.1 eV. For light polarised along a, the ε₂ of the transitions between bands is already over 1 at 0.3 eV, the lowest energy that is looked at, so no onset is given. A clear window, in which it stays under 1 just above the plasmon, is looked for only where the plasmon lies under 5 eV.", "At 633 nm, depending on the polarisation, it reflects 67% along a, 62% along b and 61% along c, a contrast of 6 points.", "The absorption of a small sphere of it in water has no strong, clear peak between 0.5 and 5 eV, but rises to 98 μm² per μm³ by 5 eV. The sphere's plasmon needs ε₁ near −3.5 and a small ε₂.", "From 0.45 eV to 1.33 eV, ε₁ is negative for one polarisation and positive for another, and that is the widest of several such stretches. But to count as hyperbolic it has to be larger in size than ε₂ in both, and no such range is 0.05 eV wide. Within that stretch it comes nearest at 0.77 eV, where ε is −25 + 26i along a, 20 + 39i along b and 27 + 28i along c."]}, "run_times": {"this_property": ["r²SCAN single point with independent-particle optics (9 atoms, 288 k-points, 72-point k-mesh for the optics, 138 bands, k·p interpolation between the k-points): 2.0 min on 4 vCPUs (AMD EPYC)."]}}